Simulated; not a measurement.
{"formula": "Li2Pd3B", "space_group": "P4_332", "property": "relaxed structure and ground state", "method": {"name": "r²SCAN0", "program": "dft", "in_general": "The crystal is relaxed with density functional theory in a plane-wave PAW code, using r²SCAN0, a hybrid of r²SCAN with a quarter of exact exchange, with spin. DFT starts from a learned potential's guess (PET-MAD or PET-OMat) where that lies near the starting structure, and from the starting structure too where the guess goes far. A few collinear magnetic orders are tried wherever a moment survives, and the relaxation keeps the starting symmetry unless such an order lowers it. All this is at 0 K, for perfectly ordered crystals, without zero-point energy, spin–orbit coupling, a Hubbard U or long-range dispersion forces. Here r²SCAN relaxes each crystal first and searches its magnetic orders. r²SCAN0 then relaxes it again on a coarser k-mesh, and its energy is corrected to the usual mesh by the change that r²SCAN shows between the two. In HSE06, where we tested it, that leaves an error of about 2 meV per atom in an insulator, and up to 20 in a metal. Where both functionals give a crystal no moments and a gap of over 0.15 eV, and r²SCAN shows that the coarser mesh displaces its structure, that is corrected in the same way."}, "notes": ["r²SCAN0 began from r²SCAN's result, and ran on a coarser k-mesh. Its energy is corrected to the usual mesh by the change that r²SCAN shows between the two, which in a metal leaves it uncertain by 5 to 20 meV per atom."], "structure": {"cell": {"a": 6.745}, "sites": [["Li", "8c", 0.4454, 0.4454, 0.4454], ["Pd", "12d", 0.125, 0.6947, 0.5553], ["B", "4a", 0.125, 0.125, 0.125]], "relaxed_in": "r²SCAN0", "starting_structure": "a measured one from the Crystallography Open Database", "before_relaxation": {"space_group": "P4_332", "cell": {"a": 6.753}, "sites": [["Li", "8c", 0.4428, 0.4428, 0.4428], ["Pd", "12d", 0.125, 0.6958, 0.5542], ["B", "4a", 0.125, 0.125, 0.125]]}}, "values": {"volume_Å3_per_atom": 12.79, "density_g_per_cm3": 7.44, "formation_energy_eV_per_atom": -0.537, "band_gap_eV": 0.0, "magnetic_order": "none"}, "measured": ["Measured at an unlisted temperature: a = 6.753 Å (Eibenstein and Jung, Journal of Solid State Chemistry, 1997; COD 1511224). The relaxed volume is 0.3% smaller. In the measured cell, the relaxed fractional coordinates put every atom within 0.03 Å of its measured place."], "notes_on_the_results": {"notes": ["Relaxed Li₂Pd₃B: space group P4_332, 24 atoms in the primitive cell, 12.79 Å³ per atom, 7.44 g/cm³", "Neighbours: Li has 3 Li at 2.57 Å and 9 Pd (3 at 2.71 and 6 at 2.84 Å). Pd has 2 B at 2.13 Å (151° apart), 6 Li (2 at 2.71 and 4 at 2.84 Å) and 6 Pd (4 at 2.78 and 2 at 2.98 Å). B has 6 Pd at 2.13 Å.", "Formation energy: −0.537 eV per atom, from bcc Li (space group Im-3m), fcc Pd (space group Fm-3m, ferromagnetic in the lowest state that our search found in r²SCAN0, unlike the real metal) and α-rhombohedral B (space group R-3m).", "Magnetism: no moments. No lower state with moments came from a search in r²SCAN, or from a start with high spins in r²SCAN0.", "r²SCAN had relaxed the crystal to 12.94 Å³ per atom.", "Band gap (r²SCAN0): none, so it is a metal."]}, "run_times": {"this_calculation": ["r²SCAN single point, 7 runs (24 atoms): from 11 s (128 k-points, light settings) to 22 s (108 k-points, spin-polarised, light settings) on 4 vCPUs (AMD EPYC), summing to 1.8 min.", "r²SCAN single point, 6 runs: from 9 s (24 atoms, 500 k-points) to 45 s (48 atoms, 54 k-points, spin-polarised, light settings) on 16 vCPUs (AMD EPYC), summing to 2.5 min.", "r²SCAN relaxation (24 atoms, 128 k-points, 4 steps): 7 s on 16 vCPUs (AMD EPYC).", "r²SCAN0 single point (24 atoms, 54 k-points): 1.9 min on 16 vCPUs (AMD EPYC).", "r²SCAN0 single point, 2 runs (24 atoms, 54 k-points, spin-polarised): 2.4 to 2.9 min each on 32 vCPUs (AMD EPYC).", "r²SCAN0 relaxation (24 atoms, 54 k-points, 4 steps): 4.1 min on 16 vCPUs (AMD EPYC).", "Together these used 5.3 vCPU-hours."]}}